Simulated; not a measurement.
{"formula": "W2Al", "space_group": "P-3m1", "property": "electric field gradients and quadrupole couplings", "method": {"name": "r²SCAN", "program": "dft", "known_error": "In our tests on 74 crystals, 83 quadrupole couplings of various elements lay typically 10% from the measured ones, and within 25% four times in five, though small ones can be far off."}, "notes": ["The gradients are for atoms at rest. Vzz is the tensor's principal value of largest size. A coupling is the size of eQVzz/h, for the isotope's tabulated quadrupole moment Q (Stone, IAEA, INDC(NDS)-0833, 2021).", "Spin–orbit coupling is left out, which can move the gradients at and beside W. In our tests it moved some heavy elements' by next to nothing, and Bi's in Bi₂Se₃ by over half.", "We haven't compared a gradient at W with measurement, so the known error doesn't cover it."], "caution": "Some of these results are doubtful; see the notes after them.", "values": {"sites": {"W": {"Vzz_1e21_V_per_m2": -3.27, "asymmetry": 0.0}, "Al": {"Vzz_1e21_V_per_m2": 1.44, "asymmetry": 0.0, "Vzz_axis": "along c (towards a neighbouring Al)", "isotope": "27Al", "quadrupole_coupling_size_MHz": 5.12, "highest_NQR_line_MHz": 1.54}}}, "structure": {"cell": {"a": 4.438, "c": 2.724}, "sites": [["W", "2d", "1/3", "2/3", 0.3669], ["Al", "1a", 0, 0, 0]], "relaxed_in": "r²SCAN", "starting_structure": "a calculated one from the Alexandria database"}, "ground_state": {"method": "r²SCAN", "program": "dft", "energy_above_hull_meV_per_atom": 74, "magnetic_order": "none"}, "notes_on_the_results": {"notes": ["By Löwdin's projections, Al's p orbital along the axis of Vzz holds 0.73 electrons, and the two across it 0.86 each on average. These counts move charge from anions to cations, so they compare only between sites with like neighbours, and to about 0.03 electron. In our tests an imbalance of under 0.2 electron followed the gradient poorly.", "At W, a coarser mesh of k-points may change the gradient by up to a quarter, or by 0.04 × 10²¹ V/m² where it is small."]}, "run_times": {"this_property": ["r²SCAN single point with electric field gradients (3 atoms, 24,696 k-points): 12 s on 16 vCPUs (Intel Xeon).", "r²SCAN single point with electric field gradients (3 atoms, 9,000 k-points): 17 s on 4 vCPUs (Intel Xeon).", "r²SCAN single point (3 atoms, 4,608 k-points): 15 s on 4 vCPUs (Intel Xeon).", "Together these used 5.3 vCPU-minutes."]}}